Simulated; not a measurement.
{"formula": "ScVF6", "space_group": "Fm-3m", "property": "electronic permittivity and Born charges", "method": {"name": "HSE06 perturbation theory, with the ions held, on the structure from r²SCAN+U (U = 1 eV on V), in its magnetic order and averaged over that order's domains", "program": "dft", "known_error": "In our tests of HSE06 on 15 magnetic insulators, beside four in which it gave no value or didn't finish, the electronic permittivity was typically 6% from the measured one, and no crystal's mean error was much over 10%, except in two compounds of Eu, whose values were 20 and 51% too high."}, "notes": ["The indices and the reflectance, at normal incidence, hold well below the gap and above the vibrations, and the polarisability is by Clausius and Mossotti's relation.", "Tensors have x along a and y in the plane of a and b, and a Born tensor is that of the atom at its site's listed position, with a row for each direction of the field.", "The remaining notes are on the crystal's structure and ground state.", "In our tests on five chlorides and bromides, the gap in r²SCAN with a U was up to 1.5 eV too narrow. We have tested no fluoride, whose gap may be several eV too narrow.", "r²SCAN+U can choose the wrong magnetic order, or give one to a crystal that really has none."], "caution": "Some of these results are doubtful; see the notes after them.", "values": {"electronic_permittivity": 2.14, "refractive_index": 1.46, "principal_refractive_indices": [1.463, 1.463, 1.463], "birefringence": 0.0, "reflectance_below_the_gap": 0.035, "electronic_polarisability_Å3_per_formula_unit": 8.1, "electronic_permittivity_tensor": [[2.14, 0, 0], [0, 2.14, 0], [0, 0, 2.14]], "born_charges_e": [{"site": "Sc", "mean": 3.97}, {"site": "V", "mean": 3.62}, {"site": "F", "mean": -1.26, "tensor": [[-2.56, 0, 0], [0, -0.62, 0], [0, 0, -0.62]]}]}, "structure": {"cell": {"a": 7.9}, "sites": [["Sc", "4a", 0, 0, 0], ["V", "4b", 0.5, 0.5, 0.5], ["F", "24e", 0.2547, 0, 0]], "relaxed_in": "r²SCAN+U (U = 1 eV on V)", "starting_structure": "a calculated one, made by putting other elements into a structure from the Materials Project or the Crystallography Open Database and relaxing it with the learned potential PET-OMat"}, "ground_state": {"method": "r²SCAN+U", "program": "dft", "energy_above_hull_meV_per_atom": 6, "magnetic_order": "antiferromagnetic"}, "notes_on_the_results": {"notes": ["The structure's stability wasn't tested in HSE06. In r²SCAN+U a vibration at Γ is imaginary, at 33i cm⁻¹."]}, "run_times": {"this_property": ["HSE06 single point (16 atoms, 24 k-points, spin-polarised): 2.5 min on 16 vCPUs (AMD EPYC).", "HSE06 DFPT permittivity and Born charges with their ground state (16 atoms, 24 k-points, further k-points of its own for the field's response, spin-polarised): 3.4 min on 32 vCPUs (AMD EPYC).", "Together these used 2.5 vCPU-hours."]}}